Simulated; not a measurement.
{"formula": "Y2NiPt4Ga3", "space_group": "P-4m2", "property": "orbital make-up of the electronic states", "method": {"name": "r²SCAN, with Löwdin's projections of the states", "program": "our DFT code", "known_error": "In our tests on 61 crystals, our DFT code and VASP agreed within 0.05 eV on a centre and 1 point on a share nine times in ten, but another choice of orbitals often changes a share by 10 to 60% of itself, and typically moves a centre by 0.1 eV, or by 0.3 for an early metal's d and 0.7 for a metal's p."}, "notes": ["Our DFT code projects the states on free atoms' orbitals, made orthogonal by Löwdin's method, and our own script averages over energy, so counts and shares are approximate.", "A shell's centre is the mean energy of the middle 80% of its filled states, over all its element's atoms, and its marks are the means around their 10% and 90% points. Its count includes its share of the bonds, so a formally empty shell has one too.", "Energies are from the Fermi level, and states are counted down to −12 eV, or −17 for Y 4d, Ga 4s and Ga 4p. A shell may have gaps between its marks, so its centre is a mean and needn't be a level. Weight in a distant band can pull a mark far out, and the centre too.", "Densities of states are of both spins, and are converged to about 5%, except beside narrow peaks and in dips. Those at the Fermi level are averaged over about 0.1 eV, so beside a steep edge they take in its tail.", "The rest of the states lies in shells that aren't named, such as most elements' outer s, or in no orbital, as between the atoms. Most metals' empty p shells aren't projected on, so their neighbours' counts and shares take in part of that weight.", "The d shell of Y is wide enough to take in part of the neighbours' states, so its weight in the filled states and at the Fermi level can be too high.", "These states are calculated without spin–orbit coupling, which would split Pt 5d."], "values": {"filled_shells": {"Y 4d": {"electrons_per_atom": 1.9, "centre_eV": -2.91, "lower_mark_eV": -6.9, "upper_mark_eV": -0.4}, "Ni 3d": {"electrons_per_atom": 8.9, "centre_eV": -1.37, "lower_mark_eV": -3.7, "upper_mark_eV": -0.5}, "Pt 5d": {"electrons_per_atom": 9.0, "centre_eV": -3.84, "lower_mark_eV": -5.5, "upper_mark_eV": -2.0}, "Ga 4s": {"electrons_per_atom": 1.2, "centre_eV": -7.26, "lower_mark_eV": -9.3, "upper_mark_eV": -1.8}, "Ga 4p": {"electrons_per_atom": 2.3, "centre_eV": -3.7, "lower_mark_eV": -6.4, "upper_mark_eV": -0.7}}, "states_at_the_fermi_level_per_eV_per_atom": 0.47, "mean_states_per_eV_per_atom_in_ranges_from_the_fermi_level": {"−1.5 to 0 eV": 0.81, "−0.3 to 0 eV": 0.57, "0 to 0.3 eV": 0.41, "0 to 1.5 eV": 0.53}, "shares_at_the_fermi_level_percent": {"Y 4d": 24, "Ga 4p": 24, "Ni 3d": 20, "Pt 5d": 18, "Ga 4s": 4, "the rest": 10}, "states_at_the_fermi_level_per_eV_per_atom_of_its_element": {"Y 4d": 0.57, "Ni 3d": 0.92, "Pt 5d": 0.22, "Ga 4s": 0.062, "Ga 4p": 0.37}}, "structure": {"cell": {"a": 4.039, "c": 10.909}, "sites": [["Y", "2g", 0, 0.5, 0.2424], ["Ni", "1a", 0, 0, 0], ["Pt", "1c", 0.5, 0.5, 0.5], ["Pt", "1d", 0, 0, 0.5], ["Pt", "2g", 0, 0.5, 0.8599], ["Ga", "1b", 0.5, 0.5, 0], ["Ga", "2g", 0, 0.5, 0.6359]], "relaxed_in": "r²SCAN", "starting_structure": "a calculated one from the Alexandria database"}, "ground_state": {"method": "r²SCAN", "program": "our DFT code", "energy_above_hull_meV_per_atom": 59, "magnetic_order": "none"}, "notes_on_the_results": {"notes": ["Within 1.5 eV of the Fermi level the density of states, per eV and atom and averaged over about 0.1 eV, is highest (1.57) at −1.10 eV. It stays above half of that from −1.38 to −0.88 eV. Within 1.5 eV of the Fermi level it is lowest (0.40) at +0.15 eV."]}, "run_times": {"this_property": ["Our DFT code, r²SCAN single point with density of states (10 atoms, 324 k-points, 1,536-point k-mesh for the density of states): 32 s on 16 vCPUs (AMD EPYC)."]}}